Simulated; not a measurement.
{"subject": "A step of wet etching: the In–O bond of InCl₂(H₂O)–OIn(OH)₂(H₂O), attacked in water by water, with 3 further water molecules", "context": "The cluster is a free molecule that stands for one site of In₂O₃, with no lattice to hold it. A metal starts with at most four neighbours here, fewer than it has in many solids, and so may react far more easily than its film. Its levels include its uptake of water, which is taken to be fast, so they aren't like for like with a nonmetal's. It can take up only the case's own few waters, which it shares with any second metal, so it may still have too few. The etchant is met in rinses and every aqueous bath. Clusters and etchants are crossed systematically, so this needn't be a workable etch, and one step's rate isn't a film's etch rate.", "cluster_smiles": "[OH][In]([OH])(<-[OH2])[O:2][In:1](<-[OH2])([Cl])[Cl]", "etchant_smiles": "[OH2:3]", "numbered_atoms": "1 is the centre, 2 leaves it, and 3 or an atom like it attacks. Protons on N, O, S and halogens are free to move, so the names are of the starting forms.", "total_charge": 0, "method": {"search": "A learned potential (OrbMol-v2), with a correction for the solvent that we fitted to DFT, searched at random for the complexes, intermediates and saddles, with protons passing directly or by way of the other molecules. It kept only paths on which the named etchant breaks the named bond, though a water may bind the centre too, and which leave the cluster's other bonds whole. So an attack by another of the molecules, on another bond or on a capping group may be faster. It also left out structures with a further bridge to a metal, which can be much lower. Most of that search ran on a quicker network that we taught to copy the potential, which then refined the lowest. A second search tried more of the waters on each metal, and other ways of sharing them and their protons, at the minima and saddles of the likelier paths, and a third did so again at those that then seemed to decide the barrier. DFT converged those that seemed clearly lower, and ωB97M-V chose among them. B3LYP-D4 binds each of a metal's ligands about 10 kJ/mol more weakly than ωB97M-V. That, and its liking for H₃O⁺, were then allowed for in choosing those forms, the paths and the side wells. All structures are closed shells, so no path by way of radicals, or of the solid's own electrons and holes, was searched.", "structures_and_vibrations": "B3LYP-D4 in PySCF, in a C-PCM continuum of water with SMD's radii (but at least 2 Å for metals), then converged the lowest candidates, followed each saddle downhill to both its ends by relaxations in short steps, and gave the vibrations, by differences of its forces. Its basis is def2-SVP on H to F, and def2-TZVP on heavier atoms without the main groups' f functions, with diffuse functions on N, chalcogens and halogens. Every structure, vibration and energy here is from DFT or beyond. ", "energies": "Final energies are single points by PySCF, in the def2-TZVPD basis with density fitting, in SMD's continuum of water at 25 °C, with SMD18's radii for Br and I and at least 2 Å for each metal. Elements past Kr have def2's scalar-relativistic core potentials, and there is no other relativity, no spin–orbit coupling and no counterpoise correction. The second continuum is C-PCM, with 1.2 times the van der Waals radii (1.32 Å for H, and at least 2.4 Å for metals) and no surface tensions. The values in a vacuum are on the same structures. There most ions with two or more negative charges don't bind their last electrons, which only the basis holds in. CCSD(T) is a composite estimate of its basis limit in a vacuum, with ωB97M-V's solvation energy added: Hartree–Fock in quadruple zeta, MP2's correlation extrapolated from triple and quadruple zeta (both by PySCF), and Psi4's DLPNO-CCSD(T) less its local MP2 in triple zeta, with its normal cut-offs, but for a tight one on pairs and looser ones on triples. The bases are jun-cc-pV(n+d)Z for H, B to F and Al to Cl, cc-pwCVnZ for the d block, and aug-cc-pwCVnZ less its highest diffuse shell for the heavier p block, with core potentials from Cu on. The d block's outer cores and the heavier p block's d shells are correlated, and other cores are frozen. On 14 small reactions of ours, the local approximation was 0.014 eV (0.6% of their mean size) from canonical CCSD(T) on average, and at most 0.04 eV (3%), and bound every complex a little too weakly.", "charges_and_bond_orders": "Charges, Wiberg's bond orders (both in intrinsic atomic orbitals) and frontier levels are ωB97M-V's in SMD. Atoms are numbered by their lines in that point's own structure, and angles are in degrees.", "free_energies": "A free energy adds to each method's energy the zero-point and thermal terms of a rigid rotor and harmonic oscillator, with Grimme's free-rotor entropy for soft modes, at 1 mol/L. Each state is the lowest arrangement that was found for it, with no symmetry number or entropy of conformers, so values are for one bond. Changes of conformer and of hydrogen bonds, the moves of protons away from an intermediate's centre or within the reactants' and products' complexes, and a metal's uptake of water are all taken to be fast.", "barriers_and_rates": "The barrier is the largest rise in free energy along the path, from the separate reactants, their complex, or any intermediate that is reached before that rise's top. B3LYP-D4, with estimated thermal terms, judges which minima off the path are so reached. But where such a minimum seemed deep enough to raise the barrier, and its way in lay within about 30 kJ/mol of that top, ωB97M-V at 25 °C settles it for all methods. Every method's barrier is along the path that is lowest by ωB97M-V, which needn't be its own lowest. Rates are Eyring's, with no tunnelling or recrossing. The continuum is that of pure water at 25 °C at every temperature, which is a rough stand-in for a hot or concentrated bath, and its own entropy is counted in the energy. Bringing molecules together costs a gas's entropy here, so a barrier from the separate reactants probably grows too fast with temperature, by roughly 15 kJ/mol in 100 K, and these rates give no reliable activation energy."}, "known_errors": "These calculations missed their check against measurements, in every method. On 31 measured rates of molecules in water, ωB97M-V's barriers are 13 kJ/mol (17%) off on average, which is over a hundredfold in rate. It orders 49 of 53 clearly different pairs of molecules' rates rightly, but its differences are about as far off as the measured ones are large. Against 19 etch rates of Si, Ge and their compounds, each taken as one site's barrier, it's 27 kJ/mol (30%) off, and orders only 16 of 21 clear pairs rightly, so it doesn't predict selectivities. Its 22 activation energies are 30 kJ/mol (51%) too low on average. No molecule tested an oxidation, fluoride's attack on Si, or any bond of Si or Ge but Si–O, and nothing tested HfO₂, ZrO₂, a low-k film or any III–V compound but AlN. For metals, ωB97M-V's barriers are 15 kJ/mol (29%) too low on average for eight exchanges on dissolved Al and Ga. Against nine etch rates of metals' oxides they are 44 (54%) too low, and order only 8 of 14 clear pairs rightly. In our own tests, three new searches in place of the one, with an earlier and less thorough way of following them up, moved 102 barriers by 4 kJ/mol (6%) on average, 13 of them by over 10, and by at most 26. Converging and vibrating the structures again in a triple-zeta basis on every atom moved 21 smaller cases' barriers by 1.2 kJ/mol (1.4%) on average, and by at most 4. The forces leave out the grid's response. Adding it, on a finer grid, moved 34 structures' free energies by 0.3 kJ/mol on average (0.4% of a typical barrier), and by at most 3.", "separate_reactants": {"about": "The zero of every level is the cluster alone at 1 mol/L, and the etchant together with its waters at 13.8 mol/L, which is pure water's 55.3 shared among such clusters, each in the continuum. The cluster's form has OH(In) and OH(In)(In) in place of the named form's O(In)(In) and OH₂(In), since none was found that is clearly lower by ωB97M-V. Its metal has taken up no more water there, so the other levels include any that it then binds.", "cluster": {"centre": "In6", "centre's_charge": 1.39, "centre's_neighbours": [{"atoms": "In6–O5", "group": "OH(In), which leaves", "length_ang": 2.118, "bond_order": 0.41, "charge": -0.9, "hydrogen_bonds_accepted": 0}, {"atoms": "In6–O7", "group": "OH", "length_ang": 2.068, "bond_order": 0.52, "charge": -0.9, "hydrogen_bonds_accepted": 1, "angle_from_the_leaving_atom": 98}, {"atoms": "In6–Cl8", "group": "Cl", "length_ang": 2.393, "bond_order": 0.75, "charge": -0.5, "hydrogen_bonds_accepted": 0, "angle_from_the_leaving_atom": 107}, {"atoms": "In6–Cl9", "group": "Cl", "length_ang": 2.396, "bond_order": 0.74, "charge": -0.5, "hydrogen_bonds_accepted": 0, "angle_from_the_leaving_atom": 109}], "highest_filled_eV": -10.834, "lowest_empty_eV": -0.277, "imaginary_modes_counted_as_real_per_cm": ["16i"]}, "etchant_with_its_waters": {"molecules": "4 H₂O", "highest_filled_eV": -11.552}}, "mechanism": "hydrolysis, in which the metal's uptake of water isn't counted as a step of its own", "lowest_path_found": [{"point": "the reactants' complex", "molecules": "In₂H₁₂O₈Cl₂ + H₂O", "free_energy_at_25_C_kJ_per_mol": {"ωB97M-V": -52.9, "PBE0-D3(BJ)": -38.5, "r²SCAN-D4": -65.3, "LC-ωPBE-D3(BJ)": -44.0, "ωB97M-V in C-PCM": -81.8}, "energy_without_thermal_terms_by_ωB97M-V_kJ_per_mol": -116.3, "centre": "In6", "centre's_charge": 1.33, "centre's_neighbours": [{"atoms": "In6–O5", "group": "OH(In), which leaves", "length_ang": 2.217, "bond_order": 0.32, "charge": -0.9, "hydrogen_bonds_accepted": 0}, {"atoms": "In6–O7", "group": "OH", "length_ang": 2.103, "bond_order": 0.47, "charge": -0.92, "hydrogen_bonds_accepted": 1, "angle_from_the_leaving_atom": 83}, {"atoms": "In6–Cl8", "group": "Cl", "length_ang": 2.523, "bond_order": 0.6, "charge": -0.59, "hydrogen_bonds_accepted": 0, "angle_from_the_leaving_atom": 172}, {"atoms": "In6–Cl9", "group": "Cl", "length_ang": 2.449, "bond_order": 0.67, "charge": -0.55, "hydrogen_bonds_accepted": 0, "angle_from_the_leaving_atom": 90}, {"atoms": "In6–O12", "group": "OH", "length_ang": 2.121, "bond_order": 0.42, "charge": -0.88, "hydrogen_bonds_accepted": 2, "angle_from_the_leaving_atom": 85}]}, {"point": "saddle 1", "what": "Between the two ends of its descents, In6–O5 breaks.", "unstable_mode_per_cm": "80i", "that_mode_mostly_changes": ["O5–In6"], "free_energy_at_25_C_kJ_per_mol": {"ωB97M-V": -15.1, "PBE0-D3(BJ)": 1.2, "r²SCAN-D4": -29.4, "LC-ωPBE-D3(BJ)": -5.2, "ωB97M-V in C-PCM": -45.0}, "energy_without_thermal_terms_by_ωB97M-V_kJ_per_mol": -69.2, "centre": "In6", "centre's_charge": 1.32, "centre's_neighbours": [{"atoms": "In6–O5", "group": "OH(In), which leaves", "length_ang": 3.057, "bond_order": 0.06, "charge": -0.91, "hydrogen_bonds_accepted": 1}, {"atoms": "In6–O7", "group": "OH", "length_ang": 2.129, "bond_order": 0.44, "charge": -0.92, "hydrogen_bonds_accepted": 1, "angle_from_the_leaving_atom": 85}, {"atoms": "In6–Cl8", "group": "Cl", "length_ang": 2.494, "bond_order": 0.61, "charge": -0.58, "hydrogen_bonds_accepted": 0, "angle_from_the_leaving_atom": 75}, {"atoms": "In6–Cl9", "group": "Cl", "length_ang": 2.453, "bond_order": 0.67, "charge": -0.55, "hydrogen_bonds_accepted": 0, "angle_from_the_leaving_atom": 158}, {"atoms": "In6–O10", "group": "OH₂", "length_ang": 2.285, "bond_order": 0.26, "charge": -0.76, "hydrogen_bonds_accepted": 0, "angle_from_the_leaving_atom": 54}, {"atoms": "In6–O12", "group": "OH", "length_ang": 2.12, "bond_order": 0.45, "charge": -0.92, "hydrogen_bonds_accepted": 1, "angle_from_the_leaving_atom": 89}]}, {"point": "the products' complex", "molecules": "InH₁₀O₆⁺ + InH₄O₃Cl₂⁻", "free_energy_at_25_C_kJ_per_mol": {"ωB97M-V": -29.1, "PBE0-D3(BJ)": -15.2, "r²SCAN-D4": -41.8, "LC-ωPBE-D3(BJ)": -20.9, "ωB97M-V in C-PCM": -58.9}, "energy_without_thermal_terms_by_ωB97M-V_kJ_per_mol": -79.7, "centre": "In6", "centre's_charge": 1.34, "centre's_neighbours": [{"atoms": "In6–O5", "group": "OH(In), which leaves", "length_ang": 4.099, "bond_order": 0, "charge": -0.92, "hydrogen_bonds_accepted": 1}, {"atoms": "In6–O7", "group": "OH", "length_ang": 2.098, "bond_order": 0.47, "charge": -0.92, "hydrogen_bonds_accepted": 1}, {"atoms": "In6–Cl8", "group": "Cl", "length_ang": 2.523, "bond_order": 0.59, "charge": -0.6, "hydrogen_bonds_accepted": 0}, {"atoms": "In6–Cl9", "group": "Cl", "length_ang": 2.441, "bond_order": 0.68, "charge": -0.54, "hydrogen_bonds_accepted": 0}, {"atoms": "In6–O12", "group": "OH", "length_ang": 2.097, "bond_order": 0.48, "charge": -0.92, "hydrogen_bonds_accepted": 1}, {"atoms": "In6–O13", "group": "OH₂", "length_ang": 2.286, "bond_order": 0.26, "charge": -0.77, "hydrogen_bonds_accepted": 0}], "imaginary_modes_counted_as_real_per_cm": ["53i"]}], "barrier": {"at_25_C_kJ_per_mol": {"ωB97M-V": 37.8, "PBE0-D3(BJ)": 39.6, "r²SCAN-D4": 35.9, "LC-ωPBE-D3(BJ)": 38.9, "ωB97M-V in C-PCM": 36.8}, "range_over_the_methods_kJ_per_mol": 3.7, "that_range_as_percent_of_ωB97M-V's_barrier": 10, "by_ωB97M-V_it_runs": "from the reactants' complex to saddle 1", "its_parts_by_ωB97M-V_kJ_per_mol": {"energy_in_a_vacuum": 65.4, "the_continuum": -18.3, "zero_point_energy": -7.8, "thermal_enthalpy": 0.6, "minus_T_times_entropy": -2.1}, "the_same_rise_by_the_structures'_B3LYP-D4_kJ_per_mol": 43.5}, "rates": [{"celsius": 25, "barrier_by_ωB97M-V_kJ_per_mol": 37.8, "log10_of_the_rate_per_second_in_pure_water": {"ωB97M-V": 6.2, "PBE0-D3(BJ)": 5.8, "r²SCAN-D4": 6.5, "LC-ωPBE-D3(BJ)": 6.0, "ωB97M-V in C-PCM": 6.3}}, {"celsius": 80, "barrier_by_ωB97M-V_kJ_per_mol": 37.5, "log10_of_the_rate_per_second_in_pure_water": {"ωB97M-V": 7.3, "PBE0-D3(BJ)": 7.1, "r²SCAN-D4": 7.6, "LC-ωPBE-D3(BJ)": 7.2, "ωB97M-V in C-PCM": 7.5}}, {"celsius": 160, "barrier_by_ωB97M-V_kJ_per_mol": 37.0, "log10_of_the_rate_per_second_in_pure_water": {"ωB97M-V": 8.5, "PBE0-D3(BJ)": 8.3, "r²SCAN-D4": 8.7, "LC-ωPBE-D3(BJ)": 8.4, "ωB97M-V in C-PCM": 8.6}}], "net_reaction": {"about": "That bond's reaction with the neutral reagent, between separate molecules in the continuum with no explicit water, each at 1 mol/L but for water, which is pure. The form of [OH][In]([OH])(<-[OH2])[O][In](<-[OH2])([Cl])[Cl] that is used has OH(In) and OH(In)(In) in place of the named form's O(In)(In) and OH₂(In), since none was found that is clearly lower by ωB97M-V. Against eight measured equilibria, ωB97M-V's net reactions are 28 kJ/mol (109%) too favourable for the four in which HF replaces a borate's OH, and 6 (47%) off on average for the rest.", "smiles": "O + [OH][In]([OH])(<-[OH2])[O][In](<-[OH2])([Cl])[Cl] >> [OH][In](<-[OH2])([Cl])[Cl] + [OH][In]([OH])([OH])<-[OH2]", "free_energy_at_25_C_kJ_per_mol": {"ωB97M-V": 41.2, "PBE0-D3(BJ)": 46.3, "r²SCAN-D4": 44.8, "LC-ωPBE-D3(BJ)": 46.3, "CCSD(T)": 41.1, "ωB97M-V in C-PCM": 45.7}, "energy_without_thermal_terms_by_ωB97M-V_kJ_per_mol": 71.7}, "starts_in_the_search": 13441, "series": ["MCl₂(H₂O)–OM(OH)₂(H₂O), in which what changes is the element M", "InCl₂(H₂O)–OIn(OH)₂(H₂O) with each etchant"], "structures_ang": {"the separate cluster": ["O -0.999 3.155 0.331", "In 0.206 1.524 0.447", "O 2.016 1.496 1.379", "O 0.513 0.874 -1.607", "O -0.950 -0.185 0.965", "In -0.608 -2.135 0.211", "O -0.025 -1.596 -1.698", "Cl -2.702 -3.293 0.275", "Cl 1.088 -3.208 1.520", "H -0.567 3.906 0.769", "H 2.294 0.572 1.488", "H -0.043 1.347 -2.248", "H -1.247 -0.176 1.890", "H 0.311 -0.142 -1.712", "H 0.716 -2.138 -2.011"], "the reactants' complex": ["O 1.341 1.366 -0.408", "In -0.793 0.842 -0.892", "O -1.149 2.491 -2.085", "O -2.992 0.291 -1.326", "O -0.770 -0.931 0.279", "In 1.057 -2.143 0.607", "O 0.859 -2.530 -1.451", "Cl 3.280 -3.330 0.719", "Cl -0.145 -3.516 2.240", "O 0.192 1.006 2.941", "O -0.164 -0.499 -2.564", "O 1.884 -0.359 1.403", "O -1.391 1.894 1.029", "H 1.932 1.265 -1.171", "H -0.390 3.092 -2.032", "H -3.326 -0.410 -0.741", "H -3.618 1.029 -1.234", "H 1.680 -2.891 -1.817", "H 1.672 0.710 0.306", "H -0.265 0.389 3.534", "H 0.853 0.450 2.436", "H 0.459 -0.075 -3.176", "H 0.310 -1.338 -2.180", "H 2.802 -0.476 1.691", "H -1.218 -0.779 1.124", "H -1.293 2.858 0.972", "H -0.811 1.592 1.797"], "saddle 1": ["O 0.884 1.888 0.089", "In -1.012 0.920 -0.595", "O -1.408 2.361 -2.023", "O -3.088 0.072 -1.219", "O -0.973 -0.597 0.824", "In 1.882 -1.613 1.224", "O 1.993 -1.539 -0.901", "Cl 0.915 -1.487 3.519", "Cl 3.699 -3.210 1.631", "O 0.063 -2.912 0.749", "O -0.037 -0.529 -1.980", "O 2.534 0.403 1.301", "O -2.183 2.192 0.970", "H 1.571 1.279 0.585", "H -0.676 2.995 -2.044", "H -3.168 -0.885 -1.071", "H -3.301 0.209 -2.157", "H 1.367 2.325 -0.630", "H 2.771 -1.020 -1.157", "H -1.053 -0.279 1.736", "H 0.115 -3.256 -0.158", "H 0.222 -0.126 -2.823", "H 0.833 -0.942 -1.558", "H 2.583 0.703 2.222", "H -0.547 -2.096 0.711", "H -1.946 1.996 1.892", "H -2.041 3.148 0.865"], "the products' complex": ["O 1.278 1.403 0.110", "In -0.868 1.153 -0.456", "O -0.725 2.511 -2.009", "O -3.131 0.868 -0.965", "O -1.273 0.010 1.239", "In 2.162 -2.163 0.710", "O 2.197 -0.334 1.736", "Cl 4.492 -1.880 -0.216", "Cl 2.540 -4.267 1.888", "O -1.351 3.027 0.844", "O -0.553 -0.637 -1.745", "O 1.280 -2.285 -1.188", "O 0.006 -2.194 1.470", "H 1.878 1.426 -0.653", "H -0.488 2.037 -2.820", "H -3.513 1.612 -1.461", "H -3.694 0.763 -0.179", "H 3.115 -0.089 1.928", "H 1.664 0.706 0.769", "H -2.085 2.902 1.468", "H -1.591 3.806 0.314", "H 0.205 -1.306 -1.501", "H -1.361 -1.163 -1.851", "H 1.964 -2.252 -1.875", "H -1.107 0.525 2.043", "H -0.504 -1.308 1.359", "H -0.536 -2.874 1.040"]}, "run_times": ["search by a learned potential (OrbMol-v2) plus a model of solvation (27 atoms): 848 s on 32 vCPUs (AMD EPYC).", "convergence of saddles, with the descents to their ends, by B3LYP-D4 in C-PCM water, in PySCF, 2 runs (27 atoms): 779 to 887 s each on 16 vCPUs (AMD EPYC).", "relaxation of the lowest candidates by B3LYP-D4 in C-PCM water, in PySCF, 3 runs (27 atoms): 483 to 824 s each on 16 vCPUs (AMD EPYC).", "search by a learned potential (OrbMol-v2) plus a model of solvation, 7 runs (12 to 27 atoms): 80 to 690 s each on 16 vCPUs (AMD EPYC, Intel Xeon).", "vibrations by B3LYP-D4 in C-PCM water, in PySCF, 3 runs (27 atoms): 869 to 1,221 s each on 32 vCPUs (AMD EPYC, Intel Xeon).", "def2-TZVPD single points in PySCF, in four functionals in SMD water, and in ωB97M-V also in C-PCM and a vacuum, 5 runs (27 atoms): 857 to 1,053 s each on 8 vCPUs (AMD EPYC).", "relaxation of the lowest candidates by B3LYP-D4 in C-PCM water, in PySCF (15 atoms): 337 s on 8 vCPUs (AMD EPYC).", "vibrations by B3LYP-D4 in C-PCM water, in PySCF (15 atoms): 298 s on 16 vCPUs (AMD EPYC).", "relaxation of the lowest candidates by B3LYP-D4 in C-PCM water, in PySCF, 4 runs (3 to 12 atoms): 17 to 154 s each on 4 vCPUs (AMD EPYC, Intel Xeon).", "vibrations by B3LYP-D4 in C-PCM water, in PySCF, 4 runs (3 to 12 atoms): 7 to 235 s each on 4 vCPUs (AMD EPYC, Intel Xeon).", "search by a learned potential (OrbMol-v2) plus a model of solvation, 3 runs (3 to 10 atoms): 10 to 211 s each on 4 vCPUs (AMD EPYC).", "def2-TZVPD single points in PySCF, in four functionals in SMD water, and in ωB97M-V also in C-PCM and a vacuum, 5 runs (3 to 15 atoms): 18 to 442 s each on 4 vCPUs (AMD EPYC)."]}